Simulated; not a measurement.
{"fragment": "CH2CHCHC", "formula": "C4H4", "face": "tetragonal MoSi₂(110)", "about": "Part of a network of reactions for the thermal atomic layer deposition of MoSi2 on itself. The slab was cut from the crystal at rev-vdW-DF2's lattice (a = 3.215, c = 7.867 Å), and is 6.8 Å thick, with its lowest 50% of atoms held and Mo and Si outermost. In rev-vdW-DF2 its surface energy is 8% above that of the lowest face that was tried, (112), at chemical potentials midway between those of the film's equilibria with its two neighbouring solids. In rev-vdW-DF2's tests of this slab with Cl, CO and an adatom, a finer k-mesh than the energies' moved an energy of adsorption by up to 0.005 eV (0.2%), a wider cell (where the site was the same) by 0.007 eV (0.3%), and more held layers by 0.04 eV (2.1%), where the percentages are of those energies' mean size. The film is taken to be this form of the crystal, though it may grow in another, or be amorphous.", "method": "Plane-wave PAW DFT. rev-vdW-DF2 made the structures and vibrations, from starts that learned potentials proposed, and r²SCAN+rVV10, optB88-vdW and RPBE are single points on those structures. optB88-vdW is close kin to rev-vdW-DF2, so their agreement shows little, and RPBE has no dispersion, so it binds large fragments too weakly. A star marks what is adsorbed. Each fragment is alone in its cell on a clean face, where a film that grows is crowded and rough. Energies are electronic, with no zero-point energy unless they say so. The slab is Mo28Si56, with its lowest 42 atoms held, in a cell of 1.25 nm² by 25 Å, with a dipole correction. Its k-mesh is 2×2 shifted for structures and 3×3 for energies, which are extrapolated from a Gaussian smearing of 0.2 eV. Each energy had a search for lower electronic states. rev-vdW-DF2's also tested for a magnet, and the other methods have spin only where it found one. Free molecules and solids were relaxed in rev-vdW-DF2 too, in cells and meshes of their own, and each method has one cutoff for them and the slab. Atoms count as bonded within 1.22 times the sum of their covalent radii plus 0.1 Å, and hollows of different stacking aren't told apart. Wavenumbers are with the slab held still, so by the reduced mass the stretch of a bond to one of its atoms is too low, by up to about half where that atom is much the lighter.", "search": "The learned potential PET-MAD relaxed 112 starts, which were made by docking it at random sites. It then tried 64 changes to the lowest. Another learned potential relaxed 144 more starts. DFT relaxed 5 of the proposed structures.", "known_errors": ["Against 9 binding energies of H, O and small molecules on Ru, Rh and Ir, derived from measurements, the mean absolute error was 0.33 eV (29% of the mean size) in rev-vdW-DF2, 0.49 (43%) in r²SCAN+rVV10, 0.33 (29%) in optB88-vdW and 0.29 (25%) in RPBE. In rev-vdW-DF2, all of them were too strong. RPBE's error is mostly that of NH₃ and two alkanes, which it binds too weakly or not at all. In rev-vdW-DF2, 7 differences between them of over 0.2 eV (0.61 on average) were 25% off, and 100% had the right sign. So rev-vdW-DF2 missed our pass mark (0.2 eV and 25%, with differences under 50% off and 85% right in sign). Trends between faces are barely tested. No measured case had a halogen, a precursor or a large ligand, or was on Mo or a compound.", "A random 75 early fragments were searched again, about three times as hard and from another seed. In rev-vdW-DF2 that found a state over 0.1 eV lower (3% of a mean formation energy) in 6 of them, by at most 0.8 eV. The larger ones among them had had about 50 to 65 starts on PET-MAD, where later ones have 112."], "first_starts_that_became_something_else_on_PET-MAD": {"CH2CHCCH*": 1, "cyclo[CCH(CH2)CH]*": 1}, "formation_energy_eV": {"reaction": "4 CH4(g) → CH2CHCHC* + 6 H2(g)", "rev-vdW-DF2": 3.45, "r²SCAN+rVV10": 3.89, "optB88-vdW": 3.45, "RPBE": 4.91, "range": "1.46 eV, 37% of their mean size (0.44 eV without RPBE)", "signs": "agree"}, "in_rev-vdW-DF2": {"bonded": "C to 2 Mo and 2 Si; C to 1 Mo (×2); C to 1 Si", "bonds_to_the_slab_Å": {"C1–Si(s)": [1.85, 1.89], "C1–Mo(s)": [2.35, 2.6], "C2–Mo(s)": [2.35], "C4–Mo(s)": [2.5], "C6–Si(s)": [1.96]}, "own_bonds_Å": {"C1–C2": 1.45, "C2–H3": 1.1, "C2–C4": 1.41, "C4–H5": 1.09, "C4–C6": 1.5, "C6–H7": 1.1, "C6–H8": 1.1}, "bader_charge_e": -2.31, "bader_charges_e": {"C1": -1.62, "C2": -0.1, "H3": 0.04, "C4": -0.12, "H5": 0.03, "C6": -0.56, "H7": 0.01, "H8": 0.01}, "work_function_eV": {"clean": 4.45, "with_it": 4.22}, "d_band_centre_of_the_bonded_atoms_when_clean_eV": -0.11, "largest_move_of_a_slab_atom_Å": 0.34, "poses_and_their_eV_above_it_on_the_structures_mesh": [["C to 2 Mo and 2 Si; C to 1 Mo (×2); C to 1 Si", 0.0], ["C to 2 Mo and 2 Si; C to 1 Mo (×2); C to 1 Mo and 1 Si", 0.26], ["C to 2 Mo and 2 Si; C to 1 Mo", 0.31]], "structure_Å": "C1 0.00 0.00 0.95; C2 0.62 -0.79 2.01; H3 0.01 -1.57 2.47; C4 1.99 -0.80 2.32; H5 2.29 -1.61 2.98; C6 2.94 0.36 2.20; H7 2.55 1.27 2.68; H8 3.90 0.11 2.69; Si(s) -1.17 -1.09 -0.05; Si(s) 0.82 1.32 -0.05; Mo(s) -1.82 1.55 -0.06; Mo(s) 1.53 -1.48 -0.04; Si(s) 3.34 0.67 0.31"}, "run_times": ["a search for a fragment's poses with the learned potential PET-MAD (92 atoms): 630 s on 16 vCPUs (Intel Xeon).", "relaxations with a learned potential, and not DFT (92 atoms): 19 s on one shared H100.", "rev-vdW-DF2 relaxation of a slab, 6 runs (84 to 92 atoms): 23 to 431 s each on 16 vCPUs (AMD EPYC, Intel Xeon).", "rev-vdW-DF2 single point on a slab, with a search for lower electronic states, 3 runs (84 to 92 atoms): 23 to 866 s each on 16 vCPUs (AMD EPYC, Intel Xeon).", "r²SCAN+rVV10 single point on a slab, with a search for lower electronic states, 2 runs (84 to 92 atoms): 89 to 181 s each on 16 vCPUs (AMD EPYC, Intel Xeon).", "optB88-vdW single point on a slab, with a search for lower electronic states, 2 runs (84 to 92 atoms): 34 to 58 s each on 16 vCPUs (AMD EPYC).", "RPBE single point on a slab, with a search for lower electronic states, 2 runs (84 to 92 atoms): 37 to 40 s each on 16 vCPUs (AMD EPYC).", "rev-vdW-DF2 force constants of an adsorbate by finite differences in the DFT code, 2 runs (92 atoms): 648 to 887 s each on 16 vCPUs (Intel Xeon)."]}